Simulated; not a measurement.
{"formula": "NaTl2CuF8", "space_group": "P-1", "property": "magnetic ground state among collinear orders", "method": {"name": "r²SCAN", "program": "dft", "known_error": "On oxides and halides that come out as metals without a U in our tests, it told rightly whether a magnet has a net moment or is an antiferromagnet in 25 of 44, and gave moments to 32 of 38 that have no magnetic order. Its competing phases and elements may have used any of our builds. Put on one zero, their energies agreed within 0.13 meV per atom in nine of ten, but about one magnetic run in fifty ended in another state."}, "notes": ["The moments are spins alone, and a site's is that within a sphere whose radius is about 0.4 of its atom's shortest bond.", "A label such as F2 counts that element's sites, in the structure's order.", "The values with spin–orbit coupling rest on a further run, with no atom moved and the spins started along c. All the others leave it out.", "Without a U, r²SCAN can turn an insulating oxide or halide with moments into a metal.", "r²SCAN can give a metal moments that are too large, or that the real one lacks, and can choose the wrong order."], "caution": "Some of these results are doubtful; see the notes after them.", "structure": {"cell": {"a": 4.147, "b": 5.382, "c": 7.432, "alpha": 86.67, "beta": 88.78, "gamma": 87.13}, "sites": [["Na", "1a", 0, 0, 0], ["Tl", "2i", 0.4321, 0.4928, 0.2488], ["Cu", "1b", 0, 0, 0.5], ["F", "2i", 0.0815, 0.3389, 0.7557], ["F", "2i", 0.1223, 0.1496, 0.2768], ["F", "2i", 0.3634, 0.7474, 0.4981], ["F", "2i", 0.4271, 0.7396, 0.9865]], "relaxed_in": "r²SCAN", "starting_structure": "a calculated one from the Alexandria database"}, "values": {"magnetic_order": "antiferromagnetic", "kind_of_order_is_decided_in_this_method": false, "net_moment_μB_per_formula_unit": 0.0, "site_moments_μB": {"Cu": [0.66, -0.66], "F2": [0.05, -0.05], "F3": [0.04, -0.04]}, "with_spin_orbit": {"sizes_of_spin_moments_μB": {"Cu": 0.66}}, "without_it_on_the_same_k_points": {"sizes_of_spin_moments_μB": {"Cu": 0.66}}, "list_of_orders": [{"order": "the ground state's order (spins opposed in all of the Cu–Cu pairs at 4.15 Å, all at 5.38 Å and all at 7.43 Å)", "energy_meV_per_magnetic_atom": -0.6}, {"order": "parallel spins", "energy_meV_per_magnetic_atom": 0}, {"order": "spins opposed in all of the Cu–Cu pairs at 4.15 Å, none at 5.38 Å and none at 7.43 Å", "energy_meV_per_magnetic_atom": 1.2}, {"order": "spins opposed in all of the Cu–Cu pairs at 4.15 Å, all at 5.38 Å and none at 7.43 Å", "energy_meV_per_magnetic_atom": 1.9}]}, "ground_state": {"method": "r²SCAN", "program": "dft", "energy_above_hull_meV_per_atom": 69}, "notes_on_the_results": {"notes": ["By their coarse meshes of k-points, the list's energies can be several meV off.", "The magnetic order is undecided, since the lowest states are too close to rank with confidence. One of them has a net moment of 0.7 μB per formula unit, and the values are for another. Spins are opposed in all of the Cu–Cu pairs at 4.15 Å and in all at 5.38 Å. The spins form alternating (111) layers, 3.1 Å apart.", "This is the lowest state found from ten collinear starts. The list's distances and energies, per Cu, are from rougher runs with fewer k-points, on the structure relaxed from parallel spins. With the two compared states relaxed and with the full k-points, this state lies 1.6 meV per Cu below parallel spins. The list leaves out further states, from +2.2 up.", "The ground state's Fermi level lies about 1.3 eV above a gap of about 0.6 eV, with 2 electrons between them for every 24 atoms."]}}